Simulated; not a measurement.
{"formula": "Na6Ca3Mn(CO3)6F2", "space_group": "P1", "property": "magnetic ground state among collinear orders", "method": {"name": "r²SCAN+U (U = 1.7 eV on Mn)", "program": "dft", "known_error": "On oxides and halides with a U in our tests, it told rightly whether a magnet has a net moment or is an antiferromagnet in 158 of 184, missed measured ordered moments by 0.3 μB on average, and gave an order to 10 of 11 that really have none. Its competing phases and elements may have used any of our builds. Put on one zero, their energies agreed within 0.13 meV per atom in nine of ten, but about one magnetic run in fifty ended in another state."}, "notes": ["The moments are spins alone, and a site's is that within a sphere whose radius is about 0.4 of its atom's shortest bond.", "In our tests on oxides of divalent Mn or Ni, the gap in r²SCAN with a U was mostly too narrow, by up to 1.8 eV."], "caution": "Some of these results are doubtful; see the notes after them.", "values": {"magnetic_order": "ferromagnetic", "kind_of_order_is_decided_in_this_method": false, "net_moment_μB_per_formula_unit": 5.0, "magnetisation_T": 0.14, "site_moments_μB": {"Mn": 4.2}}, "structure": {"cell": {"a": 6.97, "b": 7.966, "c": 8.798, "alpha": 63.76, "beta": 85.04, "gamma": 79.51}, "sites": [["Na", "1a", 0, 0, 0], ["Na", "1a", 0.0091, 0.7719, 0.4461], ["Na", "1a", 0.3383, 0.7037, 0.8688], ["Na", "1a", 0.5081, 0.7689, 0.4595], ["Na", "1a", 0.5062, 0.9911, 0.0133], ["Na", "1a", 0.8475, 0.3439, 0.5573], ["Ca", "1a", 0.1698, 0.2541, 0.221], ["Ca", "1a", 0.351, 0.3101, 0.606], ["Ca", "1a", 0.6712, 0.2664, 0.1951], ["Mn", "1a", 0.8491, 0.7098, 0.8449], ["C", "1a", 0.122, 0.3944, 0.8372], ["C", "1a", 0.1284, 0.9909, 0.6177], ["C", "1a", 0.3199, 0.6196, 0.2257], ["C", "1a", 0.6302, 0.0099, 0.609], ["C", "1a", 0.6402, 0.3962, 0.8377], ["C", "1a", 0.8196, 0.6252, 0.2133], ["O", "1a", 0.0498, 0.4668, 0.6888], ["O", "1a", 0.024, 0.9504, 0.7545], ["O", "1a", 0.0915, 0.4873, 0.9291], ["O", "1a", 0.141, 0.1683, 0.5199], ["O", "1a", 0.2191, 0.8611, 0.5798], ["O", "1a", 0.2292, 0.2302, 0.8972], ["O", "1a", 0.2856, 0.7783, 0.0962], ["O", "1a", 0.3059, 0.6085, 0.3765], ["O", "1a", 0.3696, 0.4637, 0.2068], ["O", "1a", 0.5278, 0.985, 0.7442], ["O", "1a", 0.5662, 0.4538, 0.6915], ["O", "1a", 0.628, 0.1795, 0.491], ["O", "1a", 0.6408, 0.5151, 0.9032], ["O", "1a", 0.7108, 0.2225, 0.9269], ["O", "1a", 0.7337, 0.8671, 0.5932], ["O", "1a", 0.7927, 0.6616, 0.3407], ["O", "1a", 0.7942, 0.7608, 0.0611], ["O", "1a", 0.8722, 0.4517, 0.234], ["F", "1a", 0.4582, 0.0705, 0.2363], ["F", "1a", 0.9599, 0.0726, 0.2298]], "relaxed_in": "r²SCAN+U (U = 1.7 eV on Mn)", "starting_structure": "a calculated one from the Materials Project"}, "ground_state": {"method": "r²SCAN+U", "program": "dft", "energy_above_hull_meV_per_atom": 2}, "notes_on_the_results": {"notes": ["The lowest orders that were compared lie within 1 meV per magnetic atom of each other, so in this method the crystal would order only below about 10 K, if at all, unless other pairs of spins couple more strongly.", "The magnetic order is undecided, since the lowest states are too close to rank with confidence. One of them has opposed spins and no net moment, and the values are for another.", "This is the lowest state found from eight collinear starts. With the full k-points, and relaxed only where that promised a gain, the best other state, in which the share of Mn–Mn pairs that are opposed is all at 6.97 Å, none at 7.97 Å and none at 8.80 Å, lies within 0.1 meV per Mn of it. The gap depends on the order: in r²SCAN+U and on the same k-points, another state, with opposed spins and no net moment, has a gap that is 0.07 eV wider."]}}